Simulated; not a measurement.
{"formula": "SnF4", "space_group": "P2_1/c", "property": "relaxed structure and formation energy", "method": {"name": "r²SCAN+rVV10", "program": "dft", "known_error": "On layered crystals in our tests, it missed measured formation enthalpies by 0.08 eV per atom and volumes by 1.9% on average; but in 131 F-rich crystals, r²SCAN+rVV10, mostly without a U, made every volume smaller than the measured one, by 6% on average. Its competing phases and elements may have used any of our builds. Put on one zero, their energies agreed within 0.13 meV per atom in nine of ten, but about one magnetic run in fifty ended in another state."}, "notes": ["DFT took every step of the relaxation. No distortion of lower symmetry was looked for, except any that an order of spins or orbitals brings, so the crystal may be unstable against one.", "The values with spin–orbit coupling rest on a further run, with no atom moved. All the others leave it out.", "The hull is built from a list of measured and predicted phases of these elements, in the same method. Most of those were relaxed by a learned potential and then loosely by DFT, which in a few left the potential's cell as it was.", "A label such as F1 counts that element's sites, in the structure's order.", "The formation energy is relative to grey Sn and F₂ molecules.", "The gap of a halide in r²SCAN+rVV10 is typically 25 to 35% too narrow, by our tests."], "caution": "Some of these results are doubtful; see the notes after them.", "structure": {"cell": {"a": 5.221, "b": 5.136, "c": 5.758, "beta": 119.83}, "sites": [["Sn", "2a", 0, 0, 0], ["F", "4e", 0.1174, 0.1872, 0.3524], ["F", "4e", 0.3761, 0.6512, 0.6401]], "relaxed_in": "r²SCAN+rVV10", "before_relaxation": {"source": "a calculated one from the Open Quantum Materials Database", "space_group": "P2_1/c", "cell": {"a": 4.937, "b": 4.912, "c": 5.469, "beta": 120.5}, "sites": [["Sn", "2a", 0, 0, 0], ["F", "4e", 0.1362, 0.1511, 0.3902], ["F", "4e", 0.3902, 0.6747, 0.6197]]}}, "values": {"formation_energy_eV_per_atom": -2.643, "energy_above_hull_meV_per_atom": 30, "cohesive_energy_eV_per_atom": 4.05, "band_gap_eV": 4.42, "gap_is_direct": false, "least_direct_gap_eV": 4.49, "density_g_per_cm3": 4.83, "volume_Å3_per_atom": 13.4, "magnetic_order": "none", "formation_energy_with_spin_orbit_eV_per_atom": -2.638, "band_gap_with_spin_orbit_eV": 4.42, "least_direct_gap_with_spin_orbit_eV": 4.5, "dimensions_of_bonding": 2, "is_polar": false, "nearest_neighbours_Å": {"Sn–F": 1.88}, "neighbours": {"Sn": "6 F (2 at 1.88, 2 at 2.04 and 2 at 2.05 Å) [SnF₆ octahedron]", "F1": "2 Sn at 2.04 and 2.05 Å (141° apart)", "F2": "1 Sn at 1.88 Å"}, "shortest_distances_of_other_pairs_Å": {"Sn–Sn": 3.86}, "lowest_mixture_of_other_formulas": [{"formula": "SnF3", "space_group": "C2/c", "share_of_atoms": 0.8, "formation_energy_eV_per_atom": -2.645, "structure_is_by_analogy": true}, {"formula": "F2", "space_group": "Cmce", "share_of_atoms": 0.2, "formation_energy_eV_per_atom": -0.092, "structure_is_from": "the Materials Project"}], "energy_above_that_mixture_meV_per_atom": -509, "lower_form_from_a_second_start": {"space_group": "I4/mmm", "cell": {"a": 4.062, "c": 7.671}, "sites": [["Sn", "2a", 0, 0, 0], ["F", "4c", 0, 0.5, 0], ["F", "4e", 0, 0, 0.2462]]}}, "measured": ["Measured on SnF4 (I4/mmm): cohesive energy 3.69 eV per atom (heats of formation).", "Measured on SnF4 (tetragonal, I4/mmm): density 4.78 g/cm³ (298 K).", "Measured on SnF4 (tetragonal, I4/mmm): density 4.78 g/cm³.", "Measured on SnF4 (I4/mmm): formation enthalpy -1188 kJ/mol, or -2.463 eV/atom (298.15 K).", "Measured on SnF4 (I4/mmm): formation enthalpy -1171 kJ/mol.", "Measured on SnF4 (I4/mmm): volume 13.01 Å³/atom (diffraction)."], "notes_on_the_results": {"notes": ["Through its 6 F, Sn shares corners with 4 Sn (Sn–F–Sn 141°).", "The strongest bonds, judged by their lengths, form layers, and the shortest contact between those is F–F at 2.75 Å.", "Started from a learned potential's guess instead, DFT relaxes the crystal into another form, with space group I4/mmm and 12.66 Å³ per atom, which is 30 meV per atom lower.", "Neighbours in that form: Sn has 6 F (2 at 1.89 and 4 at 2.03 Å) [SnF₆ octahedron]. F1 has 2 Sn at 2.03 Å (180° apart). F2 has 1 Sn at 1.89 Å.", "In that form the strongest bonds, judged by their lengths, form layers, and the shortest contact between those is F–F at 2.81 Å.", "The other values and the later notes are of the crystal, and not of that form.", "The crystal lies 30 meV per atom above another structure of this formula, a measured one (COD 1528582) in space group I4/mmm. That structure has a formation energy of −2.673 eV per atom and 12.7 Å³ per atom, and is listed with 5 atoms in its primitive cell. On its own mesh of k-points, that structure's gap is 4.2 eV in r²SCAN+rVV10.", "No moments survive from a start with parallel spins.", "The band gap is indirect, from the zone-boundary point k = (0.5, 0, 0) to Γ. The least direct gap lies at Γ. Here k is in the reciprocal axes of the conventional cell."]}, "run_times": {"relaxation_and_ground_state": ["The learned potential PET-MAD, first guess at the structure, which DFT may not use (10 atoms): 15 s on 4 vCPUs (AMD EPYC).", "r²SCAN+rVV10 single point, 3 runs (10 atoms): from 9 s (48 k-points) to 12 s (72 k-points, spin-polarised) on 4 vCPUs (Intel Xeon), summing to 31 s.", "r²SCAN+rVV10 relaxation, 4 runs (10 atoms): from 5 s (320 k-points, 2 steps) to 11 s (72 k-points, 5 steps) on 16 vCPUs (Intel Xeon), summing to 33 s.", "r²SCAN+rVV10 relaxation, 3 runs (10 atoms): from 11 s (72 k-points, 2 steps) to 17 s (48 k-points, 7 steps) on 4 vCPUs (Intel Xeon), summing to 41 s.", "r²SCAN+rVV10 single point with band energies (10 atoms, 72 k-points, bands at 152 k-points): 6 s on 16 vCPUs (Intel Xeon).", "r²SCAN+rVV10 single point with band energies (10 atoms, 72 k-points, bands at 10 k-points): 11 s on 4 vCPUs (Intel Xeon).", "r²SCAN+rVV10+SOC single point with band energies (10 atoms, 48 k-points, bands at 14 k-points): 6 s on 16 vCPUs (Intel Xeon).", "Together these used 19 vCPU-minutes."]}}